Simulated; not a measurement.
{"formula": "AgCuNiF6", "space_group": "P-1", "property": "electric field gradients and quadrupole couplings", "method": {"name": "r²SCAN+U (U = 3 eV on Cu and 2.4 eV on Ni)", "program": "our DFT code", "known_error": "In our tests on 74 crystals, none a known magnet or with a U, 83 quadrupole couplings lay typically 10% from the measured ones, but small ones can be far off, and in four salts with nearly degenerate d orbitals Fe's Mössbauer splittings were mostly 1.6 to 3 times too large."}, "notes": ["The gradients are for atoms at rest. Vzz is the tensor's principal value of largest size. A coupling is the size of eQVzz/h, for the isotope's tabulated quadrupole moment Q (Stone, IAEA, INDC(NDS)-0833, 2021). A site's number counts its element's sites in the structure's order.", "The gradient at Ni is less sure than the known error says. In our repeats of gradients over 0.3 × 10²¹ V/m² that passed our other checks, our DFT code's and VASP's sizes differed by over a quarter at 17 of 48 sites of Ni and 12 of 44 of Ir, against 4% of all others.", "The gradients are those of the magnetic state, whose order, uneven filling of the orbitals or slight distortion can give a site a gradient or an asymmetry that the structure's symmetry forbids. Where it makes a site's atoms differ, the largest is given. An NQR line leaves out the hyperfine field of that order, which would split it.", "The remaining notes are on the crystal's structure and ground state.", "r²SCAN+U can choose the wrong magnetic order, or give one to a crystal that really has none.", "Where Cu is beyond divalent, the gap and the moments can be false: r²SCAN with a U gave both to LaCuO₃, whose films are paramagnetic metals (Wang et al., arXiv:2504.07369, 2025).", "With a U, an order of the d orbitals can distort a crystal far more than it really does."], "caution": "Some of these results are doubtful; see the notes after them.", "values": {"sites": {"Ag1": {"Vzz_1e21_V_per_m2": -18.4, "asymmetry": 0.08}, "Ag2": {"Vzz_1e21_V_per_m2": -18.4, "asymmetry": 0.17}, "Cu": {"Vzz_1e21_V_per_m2": 25.0, "asymmetry": 0.2, "Vzz_axis": "towards a neighbouring F", "isotope": "63Cu", "quadrupole_coupling_size_MHz": 133, "highest_NQR_line_MHz": 66.8}, "Ni": {"Vzz_1e21_V_per_m2": 0.98, "asymmetry": 0.6, "isotope": "61Ni", "quadrupole_coupling_size_MHz": 3.83, "highest_NQR_line_MHz": 2.03}, "F1": {"Vzz_1e21_V_per_m2": -9.26, "asymmetry": 0.61}, "F2": {"Vzz_1e21_V_per_m2": 11.5, "asymmetry": 0.74}, "F3": {"Vzz_1e21_V_per_m2": -10.4, "asymmetry": 0.92}, "F4": {"Vzz_1e21_V_per_m2": 10.7, "asymmetry": 0.87}, "F5": {"Vzz_1e21_V_per_m2": 10.7, "asymmetry": 0.93}, "F6": {"Vzz_1e21_V_per_m2": -9.2, "asymmetry": 0.61}}}, "structure": {"cell": {"a": 5.09, "b": 5.278, "c": 9.572, "alpha": 88.94, "beta": 88.37, "gamma": 61.63}, "sites": [["Ag", "1a", 0, 0, 0], ["Ag", "1b", 0, 0, 0.5], ["Cu", "2i", 0.3126, 0.3724, 0.2503], ["Ni", "2i", 0.3526, 0.2948, 0.7498], ["F", "2i", 0.005, 0.6002, 0.8539], ["F", "2i", 0.0366, 0.3033, 0.6282], ["F", "2i", 0.3259, 0.0236, 0.3611], ["F", "2i", 0.3386, 0.6921, 0.1301], ["F", "2i", 0.3464, 0.9787, 0.8637], ["F", "2i", 0.3972, 0.6016, 0.6446]], "relaxed_in": "r²SCAN+U (U = 3 eV on Cu and 2.4 eV on Ni)", "starting_structure": "a calculated one from the Alexandria database"}, "ground_state": {"method": "r²SCAN+U", "program": "our DFT code", "energy_above_hull_meV_per_atom": 25, "magnetic_order": "ferrimagnetic", "kind_of_order_is_decided_in_this_method": false}, "notes_on_the_results": {"notes": ["By Löwdin's projections, Cu's d orbitals hold 9.15 electrons, and dxy + dx²−y² − (dxz + dyz)/2 − dz² is +0.79, with z along the axis of Vzz. These counts move charge from anions to cations, so they compare only between sites with like neighbours, and to about 0.03 electron. A positive imbalance makes Vzz more positive, but uneven p orbitals, which aren't counted, often outweigh it.", "Where the asymmetry is near 1, Vzz's sign and axis say little.", "The remaining notes are on the crystal's structure and ground state.", "The crystal's structure is within 0.1 Å of space group C2/c.", "The crystal's relaxation began in space group P-31c with 18 atoms in the primitive cell, and didn't keep that symmetry.", "The magnetic order is undecided, since the lowest states are too close to rank with confidence.", "The gap depends on the order: in r²SCAN+U and on the same k-points, another state, with opposed spins and no net moment, has a gap that is 0.23 eV wider.", "The electrons with a U may settle in several states, and this is the lowest that a search found in this cell.", "The crystal has moments on Ag, which has no U, and in our tests on such compounds the gap in r²SCAN+U was typically a third of HSE06's."]}, "run_times": {"this_property": ["Our DFT code, r²SCAN+U single point with electric field gradients (18 atoms, 192 k-points, spin-polarised): 65 s on 16 vCPUs (AMD EPYC).", "Our DFT code, r²SCAN+U single point (18 atoms, 192 k-points, spin-polarised): 2.4 min on 16 vCPUs (AMD EPYC).", "Together these used 55 vCPU-minutes."]}}